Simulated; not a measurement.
{"formula": "BaDy2MnO5", "space_group": "Pnma", "property": "lattice thermal conductivity", "of": {"temperature_K": 300}, "method": {"name": "the phonons' Boltzmann equation with three-phonon, four-phonon and isotope scattering but none by spins, and wave-like tunnelling between branches, on forces from r²SCAN+U", "program": "Our DFT code, phono3py 4.13 and FourPhonon 1.3, with our own scripts for the force constants", "known_error": "In our test of r²SCAN near 300 K on 44 crystals that are bonded in three dimensions, it lay typically 13% above single crystals' measured values and 50% above polycrystals', and one in ten was off by a factor of 2. None of those was a metal or a magnet, or held hydrogen."}, "notes": ["The conductivity is a mean over directions, for the perfect lattice as it is at 0 K, whether or not that survives to this temperature.", "The force constants were fitted to the forces in 40 randomly displaced supercells, with Born charges found by perturbation theory in our DFT code with PBEsol+U, on the crystal as relaxed in that, with a U of 3.9 eV on Mn.", "The forces are those of the antiferromagnetic state that was calculated, at 0 K. Heat that the spins carry is left out, and so is their scattering of phonons. That scattering would lower the lattice's part, above all where the spins are disordered. In our test at 300 K, MnF₂, MnO and MnTe, and NiO and Fe₂O₃ with a U, came out at 0.7 to 1.4 times their measured conductivities, but Cr₂O₃ at 3.4 times.", "The strongest bonds set the cubic forces' share, which says little of a loosely held atom.", "The carriers' medians are weighted by the heat that each mode carries, and that of the free path needn't be the product of the other two. These medians follow whichever modes still carry the heat, so more scattering can raise them.", "Branches are counted from the lowest at each wavevector.", "The phonons' mesh has 147 wavevectors, and a listed mode's share of the heat is that of all its equivalent wavevectors together. The modes nearest Γ also stand for the longer waves that the mesh misses, so their shares, and those of the lowest frequencies, depend on the mesh.", "Tunnelling between branches is in the conductivity, and is left out of the shares of the heat and of the medians.", "The 4f levels of Dy, which scatter phonons and hold heat in a real crystal, are left out.", "An element's sites are numbered in the order in which the structure lists them.", "The heat capacity and the diffusivity too are the vibrations' alone.", "Wavevectors q are in the reciprocal axes of the conventional cell.", "Our tests of these vibrations against measurement had no crystal with a partly filled 4f shell in the core.", "The remaining notes are on the crystal's structure and ground state.", "Dy is calculated as trivalent, with its 4f electrons held in the core, so their moment and levels are left out. Its PAW file is pslibrary's, regenerated with an added f projector that was set by agreement with VASP.", "In our tests on oxides of divalent Mn or Ni, the gap in r²SCAN with a U was mostly too narrow, by up to 1.8 eV.", "r²SCAN+U can choose the wrong magnetic order, or give one to a crystal that really has none."], "values": {"conductivity_W_per_m_K": 3.3, "conductivity_by_axis_W_per_m_K": {"a": 3.1, "b": 3.8, "c": 3.1}, "isotopically_pure_conductivity_W_per_m_K": 3.3, "conductivity_in_100_nm_grains_W_per_m_K": 2.4, "conductivity_by_axis_within_one_100_nm_grain_W_per_m_K": {"a": 2.2, "b": 2.9, "c": 2.0}, "frequency_below_which_heat_is_carried_in_100_nm_grains_cm-1": {"50%": 57, "90%": 241}, "percent_of_heat_by_the_lowest_three_branches_in_100_nm_grains": 52, "lattice_thermal_diffusivity_mm2_per_s": 1.3, "isochoric_heat_capacity_MJ_per_m3_K": 2.48, "heat_carriers": {"median_free_path_nm": 45, "median_speed_km_per_s": 2.6, "median_lifetime_ps": 13, "percent_of_heat_capacity_that_carries_half_the_heat": 0.47}, "frequency_below_which_heat_is_carried_cm-1": {"50%": 49, "90%": 155}, "percent_of_heat_by_frequency_cm-1": {"0 to 50": 52, "50 to 100": 29, "100 to 150": 8, "150 to 200": 3, "200 to 250": 1, "250 to 300": 1, "300 to 350": 2, "over 350": 4}, "percent_of_heat_by_branch": {"1": 22, "2": 25, "3": 16, "4": 5, "5": 7, "6": 0, "7 to 108": 24}, "modes_that_carry_the_most_heat": [{"branch": 3, "at": "q = (0, 0, 1/7)", "equivalent_wavevectors": 2, "frequency_cm-1": 34, "speed_km_per_s": 4.9, "lifetime_ps": 40, "percent_of_heat": 5.3}, {"branch": 3, "at": "q = (0, 1/7, 0)", "equivalent_wavevectors": 2, "frequency_cm-1": 49, "speed_km_per_s": 5.6, "lifetime_ps": 19, "percent_of_heat": 4.6}, {"branch": 3, "at": "q = (0, 1/7, 1/7)", "equivalent_wavevectors": 4, "frequency_cm-1": 56, "speed_km_per_s": 4.9, "lifetime_ps": 12, "percent_of_heat": 3.5}, {"branch": 5, "at": "q = (1/3, 0, 1/7)", "equivalent_wavevectors": 4, "frequency_cm-1": 60, "speed_km_per_s": 4.4, "lifetime_ps": 14, "percent_of_heat": 3.5}, {"branch": 2, "at": "q = (0, 0, 1/7)", "equivalent_wavevectors": 2, "frequency_cm-1": 22, "speed_km_per_s": 3.1, "lifetime_ps": 62, "percent_of_heat": 3.4}, {"branch": 2, "at": "q = (1/3, 0, 1/7)", "equivalent_wavevectors": 4, "frequency_cm-1": 32, "speed_km_per_s": 2.8, "lifetime_ps": 34, "percent_of_heat": 3.4}, {"branch": 2, "at": "q = (1/3, 0, 0)", "equivalent_wavevectors": 2, "frequency_cm-1": 28, "speed_km_per_s": 2.9, "lifetime_ps": 42, "percent_of_heat": 3.2}, {"branch": 1, "at": "q = (1/3, 1/7, 1/7)", "equivalent_wavevectors": 8, "frequency_cm-1": 38, "speed_km_per_s": 2.6, "lifetime_ps": 19, "percent_of_heat": 2.9}], "heat_capacity_weighted_anharmonic_linewidth_percent_of_frequency": 2.9, "cubic_forces_at_classical_thermal_displacements_percent_of_harmonic": 14, "four_phonon_percent_of_heat_carrying_phonons_scattering": 8, "tunnelling_percent_of_conductivity": 15}, "structure": {"cell": {"a": 12.4, "b": 5.75, "c": 7.126}, "sites": [["Ba", "4c", 0.1006, 0.25, 0.0819], ["Dy", "4c", 0.2066, 0.25, 0.6243], ["Dy", "4c", 0.4257, 0.25, 0.9012], ["Mn", "4c", 0.3479, 0.25, 0.3087], ["O", "4c", 0.3989, 0.25, 0.5786], ["O", "8d", 0.0649, 0.4991, 0.6639], ["O", "8d", 0.2243, -0.0007, 0.3624]], "relaxed_in": "r²SCAN+U (U = 1.7 eV on Mn)", "starting_structure": "a measured one from the Crystallography Open Database"}, "ground_state": {"method": "r²SCAN+U", "program": "our DFT code", "energy_above_hull_meV_per_atom": 0, "magnetic_order_without_4f_moments": "antiferromagnetic"}, "notes_on_the_results": {"notes": ["The conductivity would be 8% higher without four-phonon scattering, and unchanged in the relaxation-time approximation.", "Our own correction for the longest sound waves, which phono3py's mesh samples poorly, gives 16% of the conductivity.", "The grains' walls are taken to scatter every phonon. The conductivity in grains includes 0.50 W/(m K) of tunnelling, which was calculated again with the walls' scattering added to the modes' widths. The values by axis within one grain include tunnelling.", "Tunnelling isn't calculated again for the mean values without four-phonon scattering and with one isotope of each element, but is held at 0.50 W/(m K).", "By the fitted force constants, the lowest optical mode at Γ is 56 cm⁻¹, moving the atoms mostly along b, with 53% of its kinetic energy on Dy (45% on Dy1), 24% on Ba and 15% on O (10% on O3); and the lowest mode of the waves that double the cell, at q = (1/2, 0, 0), is 32 cm⁻¹, moving the atoms mostly along b, with 55% of its kinetic energy on Dy (30% on Dy1 and 25% on Dy2), 23% on Ba and 13% on O. Under 40 cm⁻¹ the fit can be off by tens of cm⁻¹, and can hide a weak instability. A mode can be low because its atoms are heavy, so these shares needn't show which atom is held most loosely.", "A separate calculation of its harmonic spectrum, by frozen waves, found no imaginary mode at its own wavevectors.", "The remaining notes are on the crystal's structure and ground state.", "In rougher runs, whose k-points may differ, another magnetic order lies level with the one that is given, and has a gap in r²SCAN+U that is about 0.3 eV wider."]}, "run_times": {"this_property": ["Drawing of randomly displaced supercells: 3 s on 4 vCPUs (AMD EPYC).", "Our DFT code, r²SCAN+U single point, 44 runs (spin-polarised): from 46 s (144 atoms, 4 k-points) to 5.6 min (180 atoms, 2×2×2 k-mesh) on 16 vCPUs, summing to 1.7 h.", "Our DFT code, PBEsol+U single point (36 atoms, 16 k-points, spin-polarised): 2.3 min on 4 vCPUs (Intel Xeon).", "Our DFT code, PBEsol+U single point (36 atoms, 80 k-points, spin-polarised): 98 s on 16 vCPUs (Intel Xeon).", "Our DFT code, PBEsol+U relaxation (36 atoms, 16 k-points, spin-polarised, 7 steps): 3.6 min on 16 vCPUs (Intel Xeon).", "Our DFT code, PBEsol+U single point with band energies, 2 runs (36 atoms, 80 k-points, spin-polarised): 3.5 min (bands at 27 k-points) and 4.6 min (bands at 58 k-points) on 16 vCPUs (Intel Xeon).", "Our DFT code, PBEsol+U DFPT permittivity and Born charges with their ground state (36 atoms, 36 k-points, 144-point k-mesh for the field's response in a reduced basis, spin-polarised): 19 min on 16 vCPUs (Intel Xeon).", "phono3py and FourPhonon, phonon Boltzmann transport with three-phonon scattering and randomly sampled four-phonon processes, after a fit of force constants to given forces (36 atoms, 147 three-phonon q-points): 8.7 min on 16 vCPUs (AMD EPYC).", "Together these used 38 vCPU-hours."]}}